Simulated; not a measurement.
{"formula": "Ca5V3O12(O2)", "space_group": "P6_3/m", "property": "surface energy and work function", "of": {"face": "(1 0 -1 0)", "terminations": ["Ca, with O at 0.62 Å beneath it as cut", "CaO2, with Ca2O3 at 0.72 Å beneath it as cut"]}, "method": {"name": "r²SCAN on a slab", "program": "dft", "known_error": "In our r²SCAN tests on four faces of Fe and Ni, work functions were 0.25 to 1.0 eV too low, and Fe's mean surface energy matched measurement; other magnets' are untested."}, "notes": ["The slab was started in the crystal's magnetic order, and no other was tried at the face.", "The surface stress is rough: in our test on one face of a metal, it went from 0.8 to 1.9 N/m with the mesh and the thickness.", "The moments are sizes, for each element's outermost atoms, however deep those lie. Each is within a sphere whose radius is about 0.4 of its atom's shortest bond, so a change in that bond at the face changes the value by that alone.", "The cut parts a slightly buckled plane of atoms, and a face that ends in the whole plane can have very different values.", "The slab's two sides differ, so its energy and stress are their means, and any pair of numbers is in the order of the terminations.", "The slab is bare and stoichiometric. A learned potential (PET-OMat) chose its cut and starting positions, from which r²SCAN relaxed it, with its middle held. A reconstruction may have been missed, and no other thickness was tried.", "The remaining notes are on the crystal's structure and ground state.", "r²SCAN can give a metal moments that are too large, or that the real one lacks, and can choose the wrong order."], "caution": "Some of these results are doubtful; see the notes after them.", "structure": {"cell": {"a": 9.866, "c": 6.912}, "sites": [["Ca", "4f", "1/3", "2/3", 0.0026], ["Ca", "6h", 0.2527, 0.0149, 0.25], ["V", "6h", 0.4058, 0.3754, 0.25], ["O", "4e", 0, 0, 0.095], ["O", "6h", 0.1651, 0.6635, 0.25], ["O", "6h", 0.5287, 0.1366, 0.25], ["O", "12i", 0.0883, 0.3421, 0.5548]], "relaxed_in": "r²SCAN", "starting_structure": "a guess, made by putting other elements into another crystal's structure, and relaxing or resizing it with learned potentials", "slab": {"atoms": 88, "thickness_A": 17.1, "surface_cell": {"a": 6.91, "b": 9.87, "gamma": 90.0}}}, "values": {"mean_surface_energy_J_per_m2": 0.79, "work_function_eV": [4.97, 4.8], "mean_tensile_surface_stress_averaged_over_directions_N_per_m": 0.0, "outer_atoms_move_out_from_slab_middle_A": [{"Ca": -0.46}, {"O": -0.12, "Ca": -0.26}], "moment_within_spheres_of_topmost_atoms_μB": [{"O": 0.0}, {"O": 0.0}], "their_moment_within_spheres_in_the_crystal_μB": [{"O": 0.0}, {"O": 0.0}]}, "ground_state": {"method": "r²SCAN", "program": "dft", "energy_above_hull_meV_per_atom": 0, "magnetic_order": "ferromagnetic", "kind_of_order_is_decided_in_this_method": false}, "notes_on_the_results": {"notes": ["Relaxing moves O atoms by up to 1.5 Å, so the values are of a face that has rearranged, and may no longer end as it was cut.", "The cut breaks 19.1 Ca–O (2.34 to 2.92 Å) bonds per nm², besides 4.4 Ca–O (3.13 Å) contacts, for the two new faces together.", "The remaining notes are on the crystal's structure and ground state.", "The magnetic order is undecided, since the lowest states are too close to rank with confidence.", "The crystal's O₂ or O₃ groups have unpaired electrons, which r²SCAN spreads into a band. The superoxides of K, Rb and Cs are really insulators (Kováčik et al., 2012, arXiv:1206.1423), and this crystal may well be one too."]}, "run_times": {"this_property": ["The learned potential PET-OMat, first guess at the structure, which DFT may not use (44 atoms): 13 s on 4 vCPUs (AMD EPYC).", "The learned potential PET-OMat, screening and relaxations of candidate slabs, 4 runs: from 5.3 min (at most 96 atoms, 1 face) to 31 min (at most 178 atoms, 9 faces) on 16 vCPUs (AMD EPYC), summing to 53 min.", "r²SCAN relaxation in a fixed cell, 3 runs (88 atoms, spin-polarised, cell with vacuum): from 3.3 min (16 k-points, 8 steps) to 5.5 min (12 k-points, 7 steps) on 16 vCPUs (AMD EPYC), summing to 13 min.", "r²SCAN single point, 6 runs (spin-polarised): from 75 s (44 atoms, 360 k-points) to 85 min (44 atoms, 390 k-points) on 16 vCPUs (AMD EPYC), summing to 1.8 h.", "r²SCAN single point with band energies, 2 runs (88 atoms, spin-polarised, cell with vacuum): 6.3 min (36 k-points, bands at 6 k-points) and 12 min (30 k-points, bands at 14 k-points) on 16 vCPUs (AMD EPYC).", "Together these used 51 vCPU-hours.", "These runs were for 3 cuts of its faces together."]}}